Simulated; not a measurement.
{"formula": "Rb2NpBr2Cl4", "space_group": "I4/mmm", "property": "band gap", "method": {"name": "HSE06, without phonons or spin–orbit coupling", "program": "dft", "known_error": "We have no test on such magnets, and in our tests on four magnetic dioxides of actinides HSE06 missed the measured gap by 0.3 eV on average."}, "notes": ["Whether the gap is direct is judged in the zone of the magnetic cell, which is twice as large as the crystal's primitive cell and folds its bands.", "Spin–orbit coupling, which is left out, splits a partly filled f shell, and may change this gap markedly.", "The remaining notes are on the crystal's structure and ground state.", "A partly filled 5f shell has several states in r²SCAN, and a calculation can end in one that is up to 0.1 eV per atom above the lowest, with another gap and another ranking of the magnetic orders.", "The ground state's moments on neptunium are the spins alone, without the orbital moments that spin–orbit coupling brings. The real moments on neptunium, and their order, may be quite different, or they may vanish.", "r²SCAN puts the filled 5f levels of neptunium too high and the empty ones too low, so the real gap may be much wider than r²SCAN's, as it was by 1.5 to 2 eV in our tests of three dioxides.", "r²SCAN+rVV10 can choose the wrong magnetic order, or give one to a crystal that really has none."], "caution": "Some of these results are doubtful; see the notes after them.", "values": {"band_gap_eV": 3.63, "gap_type": "direct", "least_direct_gap_eV": 3.63, "band_gap_with_spin_orbit_eV": null}, "structure": {"cell": {"a": 7.339, "c": 10.645}, "sites": [["Rb", "4d", 0, 0.5, 0.25], ["Np", "2a", 0, 0, 0], ["Br", "4e", 0, 0, 0.2593], ["Cl", "8h", 0.2494, 0.2494, 0]], "relaxed_in": "r²SCAN+rVV10", "starting_structure": "a calculated one from the Alexandria database"}, "ground_state": {"method": "r²SCAN+rVV10", "program": "dft", "energy_above_hull_meV_per_atom": 7, "band_gap_eV": 1.87, "band_gap_with_spin_orbit_eV": 1.65, "magnetic_order": "antiferromagnetic", "kind_of_order_is_decided_in_this_method": false}, "notes_on_the_results": {"notes": ["HSE06's state is the lower of two that were found with the d or f orbitals filled differently, by 22 meV per atom.", "HSE06 with spin–orbit coupling isn't set up here for magnets. The change that the coupling makes in r²SCAN+rVV10 would leave a gap of 3.41 eV, but what it does to this partly filled shell there needn't hold in HSE06.", "The remaining notes are on the crystal's structure and ground state.", "Its orders lie further apart than couplings of spins could put them, mostly by their fillings of the 5f orbitals, so the order is in doubt."]}, "run_times": {"this_property": ["HSE06 single point with band energies (18 atoms, 18 k-points, bands at 5 k-points, spin-polarised): 8.2 min on 16 vCPUs (Intel Xeon).", "HSE06 single point with band energies (18 atoms, 18 k-points, bands at 5 k-points, spin-polarised): 4.0 min on 32 vCPUs (Intel Xeon).", "PBEsol+U single point, 2 runs (18 atoms, 4 k-points, spin-polarised): 13 to 14 s each on 4 vCPUs (Intel Xeon).", "PBEsol+U search for the lowest filling of the orbitals (18 atoms, 4 k-points, spin-polarised, light settings): 3.0 min on 4 vCPUs (Intel Xeon).", "Together these used 4.5 vCPU-hours."]}}